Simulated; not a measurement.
{"formula": "GdNiGe3", "space_group": "Cmmm", "property": "surface energy and work function", "of": {"face": "(1 3 1)", "termination": "NiGe3, with 2 Gd at 0.45 Å beneath it as cut"}, "method": {"name": "r²SCAN on a slab", "program": "dft", "known_error": "In our r²SCAN tests on four faces of Fe and Ni, work functions were 0.25 to 1.0 eV too low, and Fe's mean surface energy matched measurement; other magnets' are untested."}, "notes": ["The slab was started in the crystal's magnetic order, and no other was tried at the face.", "The surface stress is rough: in our test on one face of a metal, it went from 0.8 to 1.9 N/m with the mesh and the thickness.", "The moments are sizes, for each element's outermost atoms, however deep those lie. Each is within a sphere whose radius is about 0.4 of its atom's shortest bond, so a change in that bond at the face changes the value by that alone.", "The cut breaks 14.9 Gd–Ge (3.07 to 3.22 Å), 5.9 Gd–Ni (3.16 Å), 5.9 Ni–Ge (2.33 to 2.34 Å) and 1.5 Ge–Ge (2.51 Å) bonds per nm², for the two new faces together.", "The slab is bare and stoichiometric. A learned potential (PET-OMat, with Tb for Gd) chose its cut and starting positions, from which r²SCAN relaxed it. A reconstruction may have been missed, and no other thickness was tried.", "The remaining notes are on the crystal's structure and ground state.", "r²SCAN can choose the wrong magnetic order in a metal."], "values": {"surface_energy_J_per_m2": 1.08, "work_function_eV": 4.02, "tensile_surface_stress_averaged_over_directions_N_per_m": -0.1, "outer_atoms_move_out_from_slab_middle_A": {"Ge": {"least": -0.35, "greatest": -0.05}, "Ni": -0.4}, "moment_within_spheres_of_topmost_atoms_μB": {"Gd": 7.08}, "their_moment_within_spheres_in_the_crystal_μB": {"Gd": 7.1}}, "structure": {"cell": {"a": 4.088, "b": 21.544, "c": 4.104}, "sites": [["Gd", "4i", 0, 0.1685, 0], ["Ni", "4j", 0, 0.3904, 0.5], ["Ge", "4i", 0, 0.4429, 0], ["Ge", "4j", 0, 0.0572, 0.5], ["Ge", "4j", 0, 0.2838, 0.5]], "relaxed_in": "r²SCAN", "starting_structure": "a calculated one from the Materials Project", "slab": {"atoms": 40, "thickness_A": 10.7, "surface_cell": {"a": 5.79, "b": 11.71, "gamma": 82.8}}}, "ground_state": {"method": "r²SCAN", "program": "dft", "energy_above_hull_meV_per_atom": 0, "magnetic_order": "antiferromagnetic"}, "run_times": {"this_property": ["The learned potential PET-OMat, first guess at the structure, which DFT may not use (10 atoms): 13 s on 4 vCPUs (Intel Xeon).", "The learned potential PET-OMat, screening and relaxations of candidate slabs, 3 runs (at most 96 atoms): from 41 s (1 face) to 4.9 min (14 faces) on 16 vCPUs (AMD EPYC), summing to 6.7 min.", "r²SCAN relaxation in a fixed cell, 3 runs (spin-polarised, cell with vacuum): from 62 s (10 atoms, 81 k-points, 11 steps) to 5.7 min (40 atoms, 28 k-points, 6 steps) on 16 vCPUs (AMD EPYC), summing to 12 min.", "r²SCAN single point, 6 runs (spin-polarised): from 39 s (10 atoms, 196 k-points, cell with vacuum) to 5.9 min (30 atoms, 70 k-points, cell with vacuum) on 16 vCPUs, summing to 16 min.", "Together these used 9.1 vCPU-hours.", "These runs were for 3 cuts of its faces together."]}}